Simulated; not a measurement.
{"material": "amorphous SiO₂/largely crystalline HfO₂ with an oxide layer of Bi", "family": "dipole layers between amorphous silica and largely crystalline hafnia", "design": {"dopant": "Bi", "codopant": null, "share": 50}, "added_cations_1e14_per_cm2": {"Bi": 7.26}, "method": "Learned potentials made this structure. NEP89 quenched the two films, and PET-MAD relaxed them, and then, with every mass set to 25 u, melted the middle of the stack at 5000 K, held it at 3200 K for 4.5 ps, cooled it to 1400 K in 9 ps and then to 100 K, and relaxed it. r²SCAN at 500 eV (PAW, Γ point, dipole correction) then relaxed it for up to 12 steps, towards 0.12 eV/Å. Atoms tagged 0 stayed where the potentials put them, and those tagged 2 moved as one body. The undoped stacks' and crystalline oxides' values were calculated beforehand in the DFT code, with the same PAW files. A threshold shift is the vacuum step of a blank, which is the same stack with a layer of HfO₂, less this stack's.", "check_against_measurements": "This method missed its check: for six elements, differences between mean shifts were 0.32 V off, where 0.25 was allowed and predicting no change gives 0.44. That supports a large change's direction, and not its size. The other quantities are unchecked. No measured shift was compared for Bi.", "limits": "There is no silicon channel, gate metal or fixed charge, and the layer was put at the interface by hand. The potentials have no explicit long-range electrostatics. PET-MAD's energies favour large dipoles more than r²SCAN's do, so it probably exaggerates differences between layers. The slab's free faces can set its gap. The melt's height is fixed by an assumed volume for each oxide, which the added thickness mostly repeats.", "note": "This is one small glass. Its step scatters from glass to glass by 0.6 to 1.2 V, depending on the layer, so only the mean of many is a prediction. A state's shares are as the DFT code divides it among the atoms, and another division would give other shares.", "zero_of_the_shifts": "The blank only adds HfO₂ to HfO₂, which should shift nothing, yet its vacuum step lies 0.26 ± 0.05 V from that of the stack with no layer, for an unknown cause. So the zero of these shifts is unsure by about that much, and those from the blank were mostly more negative than the measured ones.", "threshold_shift_of_all_cells_V": {"mean": -0.673, "standard_error": 0.064, "cells": 128, "mean_from_the_stack_with_no_layer": -0.408}, "r2SCAN": {"vacuum_step_hafnia_less_silica_eV": -0.64, "slab_gap_eV": 3.035, "highest_filled_state_shares": {"Si": 0.0, "O": 0.83, "Hf": 0.03, "Bi": 0.13}, "lowest_empty_state_shares": {"Si": 0.01, "O": 0.45, "Hf": 0.05, "Bi": 0.49}, "threshold_shift_V": -0.52, "largest_force_left_eV_per_angstrom": 0.116, "dopants": {"Bi": {"effective_coordination_number": 3.89, "oxygen_bond_angstrom": 2.207, "share_of_its_oxygens_on_Si": 0.28, "share_of_its_oxygens_on_Hf": 0.8}}, "Si_O_Si_bridges": 42, "oxygens_on_one_Si": 12, "O_O_bonds": 0}, "structure_from_the_learned_potentials": {"cell_angstrom": [10.5, 10.5, 30.0], "elements": "Si Si O O Si O Si O Si Si O O O O O O Si O O Si O O Si O O O O O Si O O O O Si O O Si Si O O Si O Si Si O O Si Si O O O O O O Si O O O O O O O Si O O Si O Si Si O O Si O O O O O O Hf O Hf O O O Hf O O O O O O O Hf O O Hf O O O Hf O Hf Hf Hf Hf O Hf O Hf Hf O Hf O O O O O Hf O O Hf Hf O O Hf Hf O O O O O O O O O Hf Hf O O O Hf O Hf Hf O O Bi O Bi Bi O O O O Bi O O O Bi Bi O Bi Bi O", "tags": "01010000111000011101111001001111111001100001110001010110001110011110111022211112211121111122122211112122122121122121211221212111121112221121111211111111111111111111", "positions_angstrom": [[4.026, 0.804, 6.194], [8.821, 4.532, 10.51], [7.85, 9.579, 5.348], [8.053, 5.827, 9.921], [6.425, 9.243, 6.106], [7.815, 1.216, 8.562], [9.622, 6.257, 6.023], [5.628, 2.714, 8.841], [4.726, 8.052, 10.688], [2.487, 2.657, 10.907], [5.164, 1.68, 16.173], [0.784, 2.546, 5.503], [5.471, 4.987, 5.554], [0.204, 5.222, 5.323], [9.85, 6.064, 7.642], [6.099, 7.497, 9.998], [6.928, 2.121, 9.61], [1.836, 9.52, 9.017], [6.724, 6.075, 7.615], [6.617, 6.156, 9.257], [6.488, 1.391, 18.418], [3.397, 2.071, 12.111], [6.556, 1.188, 16.767], [9.876, 7.841, 5.676], [8.093, 5.905, 5.514], [5.05, 9.653, 10.709], [2.8, 4.302, 5.442], [1.184, 4.244, 7.516], [7.531, 6.834, 13.582], [6.326, 1.408, 10.94], [1.404, 6.579, 8.943], [2.124, 1.581, 9.744], [4.22, 7.611, 12.169], [4.634, 3.968, 9.131], [5.551, 5.08, 9.812], [3.598, 0.368, 7.727], [8.024, 10.09, 8.471], [1.974, 7.994, 9.555], [6.485, 5.634, 13.339], [4.524, 2.376, 6.038], [1.084, 0.961, 5.806], [5.212, 10.276, 5.722], [9.383, 9.387, 5.918], [8.424, 9.092, 11.576], [4.286, 6.22, 15.319], [1.132, 3.143, 11.589], [1.238, 4.073, 5.904], [2.177, 0.593, 8.516], [4.113, 4.438, 7.695], [3.784, 8.746, 14.893], [6.049, 7.687, 5.707], [3.562, 7.704, 9.633], [2.629, 0.649, 5.326], [8.295, 9.412, 9.97], [5.83, 0.095, 11.755], [6.734, 9.429, 7.708], [9.28, 9.691, 7.523], [1.032, 0.646, 7.394], [10.285, 4.545, 9.78], [3.394, 3.752, 10.138], [1.253, 8.092, 11.008], [10.432, 10.447, 5.225], [4.257, 4.004, 6.138], [7.246, 9.974, 12.299], [9.083, 4.506, 12.106], [0.997, 9.119, 12.232], [9.912, 9.589, 12.114], [0.467, 5.274, 8.536], [3.249, 0.774, 13.105], [8.188, 7.614, 12.261], [2.087, 10.342, 12.374], [6.55, 6.152, 6.021], [5.565, 9.842, 23.963], [8.031, 8.422, 22.621], [3.016, 9.965, 24.076], [8.679, 6.941, 17.768], [8.866, 9.651, 19.53], [0.32, 1.213, 22.114], [9.842, 6.275, 16.35], [0.038, 9.993, 24.12], [9.867, 1.419, 23.767], [3.255, 7.508, 17.577], [0.314, 8.27, 22.107], [9.163, 4.305, 16.298], [9.634, 4.756, 23.634], [10.225, 0.438, 15.828], [6.61, 10.412, 20.436], [1.568, 6.658, 20.292], [3.517, 1.717, 18.604], [0.342, 4.852, 21.939], [3.127, 6.623, 24.004], [8.055, 4.57, 22.45], [3.167, 1.881, 16.509], [0.63, 3.082, 23.913], [8.5, 6.448, 24.094], [6.787, 10.027, 22.394], [4.235, 9.676, 19.62], [0.854, 8.432, 18.227], [5.479, 5.105, 21.937], [3.045, 7.235, 13.764], [5.595, 1.366, 22.158], [2.623, 8.292, 19.404], [4.27, 8.305, 23.515], [1.96, 3.078, 22.388], [2.646, 5.665, 16.877], [2.783, 8.332, 22.101], [1.672, 10.028, 22.47], [7.533, 6.508, 20.64], [4.322, 1.119, 23.767], [1.477, 1.245, 19.05], [6.864, 10.092, 16.478], [9.692, 8.098, 23.672], [0.44, 6.508, 23.976], [5.61, 8.291, 21.849], [2.86, 4.87, 22.16], [4.309, 2.955, 20.687], [5.848, 1.809, 24.775], [8.224, 0.982, 19.49], [9.677, 8.279, 15.697], [8.718, 3.028, 24.476], [6.996, 6.397, 22.577], [4.481, 4.807, 20.072], [8.106, 0.938, 23.046], [9.909, 1.566, 18.501], [4.39, 5.006, 23.669], [0.97, 4.795, 19.621], [1.329, 2.66, 17.2], [4.202, 6.919, 19.999], [7.892, 1.942, 16.219], [3.546, 3.083, 23.838], [1.692, 10.112, 20.251], [2.988, 5.223, 13.218], [9.518, 4.567, 19.396], [5.618, 6.835, 23.951], [2.8, 1.214, 22.246], [1.753, 6.532, 22.406], [4.925, 1.216, 19.986], [2.84, 1.196, 14.599], [6.078, 4.361, 24.455], [7.82, 2.498, 20.689], [10.009, 2.344, 16.498], [0.755, 5.569, 17.717], [7.806, 4.468, 20.228], [6.907, 2.876, 23.536], [8.772, 6.032, 14.406], [1.423, 6.4, 15.43], [9.646, 7.75, 19.472], [3.347, 3.889, 15.966], [4.59, 4.373, 14.201], [0.619, 4.506, 13.04], [1.29, 8.188, 13.51], [10.155, 3.021, 14.328], [6.16, 4.574, 19.121], [2.934, 4.78, 18.751], [5.881, 8.192, 19.711], [6.921, 7.967, 14.588], [2.134, 0.222, 17.356], [1.475, 2.925, 20.275], [5.28, 8.083, 16.125], [8.148, 3.909, 14.375], [7.966, 3.235, 10.098], [8.492, 9.841, 14.988], [1.232, 9.184, 16.161], [4.827, 0.281, 13.02]]}, "structure_after_r2SCAN": {"cell_angstrom": [10.5, 10.5, 30.0], "elements": "Si Si O O Si O Si O Si Si O O O O O O Si O O Si O O Si O O O O O Si O O O O Si O O Si Si O O Si O Si Si O O Si Si O O O O O O Si O O O O O O O Si O O Si O Si Si O O Si O O O O O O Hf O Hf O O O Hf O O O O O O O Hf O O Hf O O O Hf O Hf Hf Hf Hf O Hf O Hf Hf O Hf O O O O O Hf O O Hf Hf O O Hf Hf O O O O O O O O O Hf Hf O O O Hf O Hf Hf O O Bi O Bi Bi O O O O Bi O O O Bi Bi O Bi Bi O", "tags": "01010000111000011101111001001111111001100001110001010110001110011110111022211112211121111122122211112122122121122121211221212111121112221121111211111111111111111111", "positions_angstrom": [[4.026, 0.804, 6.194], [8.849, 4.558, 10.498], [7.85, 9.579, 5.348], [8.098, 5.861, 9.913], [6.425, 9.243, 6.106], [7.815, 1.216, 8.562], [9.622, 6.257, 6.023], [5.628, 2.714, 8.841], [4.808, 8.14, 10.573], [2.566, 2.672, 10.869], [5.567, 1.806, 15.934], [0.784, 2.546, 5.503], [5.471, 4.987, 5.554], [0.204, 5.222, 5.323], [9.85, 6.064, 7.642], [6.169, 7.538, 9.925], [6.961, 2.16, 9.583], [1.82, 9.534, 9.024], [6.724, 6.075, 7.615], [6.662, 6.17, 9.246], [6.857, 1.66, 18.248], [3.569, 2.109, 12.006], [6.946, 1.384, 16.617], [9.876, 7.841, 5.676], [8.093, 5.905, 5.514], [5.191, 9.732, 10.6], [2.8, 4.302, 5.442], [1.184, 4.244, 7.516], [7.812, 6.956, 13.502], [6.438, 1.485, 10.955], [1.429, 6.581, 8.936], [2.15, 1.607, 9.718], [4.321, 7.708, 12.048], [4.666, 3.992, 9.123], [5.593, 5.096, 9.81], [3.598, 0.368, 7.727], [8.024, 10.09, 8.471], [2.034, 7.998, 9.518], [6.748, 5.773, 13.261], [4.524, 2.376, 6.038], [1.084, 0.961, 5.806], [5.212, 10.276, 5.722], [9.383, 9.387, 5.918], [8.594, 9.17, 11.509], [4.567, 6.373, 15.059], [1.236, 3.139, 11.6], [1.238, 4.073, 5.904], [2.177, 0.593, 8.516], [4.113, 4.438, 7.695], [3.916, 8.883, 14.689], [6.049, 7.687, 5.707], [3.638, 7.787, 9.514], [2.629, 0.649, 5.326], [8.37, 9.42, 9.921], [5.975, 0.123, 11.69], [6.734, 9.429, 7.708], [9.28, 9.691, 7.523], [1.032, 0.646, 7.394], [10.333, 4.566, 9.808], [3.406, 3.81, 10.1], [1.416, 8.088, 11.019], [10.432, 10.447, 5.225], [4.257, 4.004, 6.138], [7.393, 10.011, 12.235], [9.137, 4.501, 12.08], [1.14, 9.222, 12.148], [10.081, 9.736, 11.966], [0.467, 5.274, 8.536], [3.426, 0.825, 13.015], [8.463, 7.681, 12.159], [2.249, 10.427, 12.269], [6.55, 6.152, 6.021], [6.194, 10.016, 23.696], [8.66, 8.597, 22.353], [3.645, 10.14, 23.809], [9.161, 7.142, 17.706], [9.484, 9.918, 19.56], [0.954, 1.397, 21.85], [10.215, 6.45, 16.237], [0.668, 10.168, 23.852], [10.496, 1.594, 23.499], [3.692, 7.607, 17.332], [0.945, 8.439, 21.848], [9.52, 4.489, 16.253], [10.263, 4.931, 23.366], [10.548, 0.637, 15.664], [7.089, 10.56, 20.153], [2.134, 6.822, 20.048], [3.962, 1.845, 18.394], [0.962, 5.043, 21.668], [3.756, 6.798, 23.737], [8.684, 4.745, 22.182], [3.576, 2.056, 16.34], [1.26, 3.256, 23.646], [9.129, 6.623, 23.827], [7.416, 10.202, 22.126], [4.763, 9.787, 19.283], [1.333, 8.648, 18.069], [6.116, 5.241, 21.655], [3.134, 7.331, 13.646], [6.224, 1.541, 21.89], [3.145, 8.445, 19.166], [4.899, 8.48, 23.247], [2.589, 3.252, 22.12], [3.042, 5.764, 16.658], [3.412, 8.507, 21.833], [2.301, 10.203, 22.203], [8.11, 6.678, 20.366], [4.951, 1.294, 23.5], [1.903, 1.406, 18.891], [7.306, 10.281, 16.464], [10.321, 8.272, 23.404], [1.069, 6.683, 23.708], [6.217, 8.465, 21.576], [3.49, 5.045, 21.892], [4.805, 3.126, 20.456], [6.477, 1.984, 24.508], [8.666, 1.164, 19.243], [9.986, 8.458, 15.594], [9.347, 3.203, 24.208], [7.625, 6.572, 22.31], [5.009, 4.972, 19.826], [8.735, 1.113, 22.778], [10.368, 1.739, 18.298], [5.019, 5.181, 23.401], [1.476, 4.956, 19.415], [1.762, 2.914, 17.034], [4.762, 7.07, 19.728], [8.282, 2.15, 16.082], [4.176, 3.258, 23.57], [2.282, 10.276, 20.037], [3.143, 5.329, 13.017], [10.039, 4.66, 19.183], [6.248, 7.01, 23.684], [3.429, 1.389, 21.978], [2.383, 6.707, 22.139], [5.37, 1.361, 19.772], [3.062, 1.277, 14.508], [6.708, 4.536, 24.188], [8.344, 2.661, 20.449], [10.447, 2.555, 16.342], [1.203, 5.781, 17.542], [8.313, 4.635, 19.97], [7.537, 3.05, 23.268], [9.052, 6.173, 14.327], [1.758, 6.498, 15.214], [10.183, 7.969, 19.38], [3.77, 4.027, 15.721], [4.856, 4.526, 13.86], [0.772, 4.708, 12.822], [1.39, 8.352, 13.468], [10.46, 3.279, 14.222], [6.671, 4.734, 18.847], [3.439, 4.927, 18.507], [6.439, 8.352, 19.433], [7.234, 8.127, 14.472], [2.481, 0.442, 17.163], [2.009, 3.1, 20.052], [5.454, 8.25, 15.888], [8.416, 4.05, 14.393], [8.004, 3.294, 9.999], [8.795, 9.985, 14.877], [1.543, 9.439, 15.983], [4.985, 0.303, 12.954]]}, "run_times": ["melt and quench of 2 cells with the learned potential PET-MAD, 64 runs (164 atoms): 2,056 to 6,137 s each on 4 vCPUs (AMD EPYC, Intel Xeon).", "r²SCAN relaxation, 128 runs (164 atoms): 102 to 1,683 s each on 16 vCPUs (AMD EPYC, Intel Xeon).", "HSE06 single point, 4 runs (164 atoms): 392 to 1,036 s each on 16 vCPUs (AMD EPYC, Intel Xeon)."]}